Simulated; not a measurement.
{"formula": "La2Pd3Al", "space_group": "P6_3/mmc", "property": "orbital make-up of the electronic states", "method": {"name": "r²SCAN, with Löwdin's projections of the states", "program": "our DFT code", "known_error": "In our tests on 61 crystals, our DFT code and VASP agreed within 0.05 eV on a centre and 1 point on a share nine times in ten, but another choice of orbitals often changes a share by 10 to 60% of itself, and typically moves a centre by 0.1 eV, or by 0.3 for an early metal's d and 0.7 for a metal's p."}, "notes": ["Our DFT code projects the states on free atoms' orbitals, made orthogonal by Löwdin's method, and our own script averages over energy, so counts and shares are approximate.", "A shell's centre is the mean energy of the middle 80% of its filled states, over all its element's atoms, and its marks are the means around their 10% and 90% points. Its count includes its share of the bonds, so a formally empty shell has one too.", "Energies are from the Fermi level, and states are counted down to −12 eV, or −17 for La 5d and Al 3p. A shell may have gaps between its marks, so its centre is a mean and needn't be a level. Weight in a distant band can pull a mark far out, and the centre too.", "Densities of states are of both spins, and are converged to about 5%, except beside narrow peaks and in dips. Those at the Fermi level are averaged over about 0.1 eV, so beside a steep edge they take in its tail.", "The rest of the states lies in shells that aren't named, such as most elements' outer s, or in no orbital, as between the atoms. Most metals' empty p shells aren't projected on, so their neighbours' counts and shares take in part of that weight.", "The d shell of La is wide enough to take in part of the neighbours' states, so its weight in the filled states and at the Fermi level can be too high.", "The f shell of La is empty in the free atom, so its count is mixed in from other states, and its weight in the filled states and at the Fermi level depends much on the projection."], "values": {"filled_shells": {"La 5d": {"electrons_per_atom": 2.2, "centre_eV": -2.4, "lower_mark_eV": -5.1, "upper_mark_eV": -0.3}, "La 4f": {"electrons_per_atom": 0.2, "centre_eV": -1.92, "lower_mark_eV": -4.2, "upper_mark_eV": -0.1}, "Pd 4d": {"electrons_per_atom": 9.2, "centre_eV": -3.4, "lower_mark_eV": -4.6, "upper_mark_eV": -2.2}, "Al 3p": {"electrons_per_atom": 2.1, "centre_eV": -2.58, "lower_mark_eV": -4.9, "upper_mark_eV": -0.2}}, "states_at_the_fermi_level_per_eV_per_atom": 0.88, "mean_states_per_eV_per_atom_in_ranges_from_the_fermi_level": {"−1.5 to 0 eV": 0.53, "−0.3 to 0 eV": 0.72, "0 to 0.3 eV": 0.71, "0 to 1.5 eV": 0.75}, "shares_at_the_fermi_level_percent": {"La 5d": 36, "Al 3p": 24, "Pd 4d": 21, "La 4f": 7, "the rest": 13}, "states_at_the_fermi_level_per_eV_per_atom_of_its_element": {"La 5d": 0.94, "La 4f": 0.18, "Pd 4d": 0.37, "Al 3p": 1.27}}, "structure": {"cell": {"a": 5.751, "c": 8.462}, "sites": [["La", "4f", "1/3", "2/3", 0.0616], ["Pd", "6h", 0.8342, 0.6684, 0.25], ["Al", "2a", 0, 0, 0]], "relaxed_in": "r²SCAN", "starting_structure": "a calculated one from the Alexandria database"}, "ground_state": {"method": "r²SCAN", "program": "our DFT code", "energy_above_hull_meV_per_atom": 54, "magnetic_order": "none"}, "notes_on_the_results": {"notes": ["Within 1.5 eV of the Fermi level the density of states, per eV and atom and averaged over about 0.1 eV, is highest (1.70) at the upper end of that range. Within 1.5 eV of the Fermi level it is lowest (0.37) at the lower end of that range."]}, "run_times": {"this_property": ["Our DFT code, r²SCAN single point with density of states (12 atoms, 245 k-points, 1,352-point k-mesh for the density of states): 18 s on 16 vCPUs (AMD EPYC)."]}}